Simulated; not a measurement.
{"formula": "NdPO4", "space_group": "P2_1/c", "property": "relaxed structure and ground state", "method": {"name": "PBEsol", "program": "our DFT code", "in_general": "The crystal is relaxed with density functional theory in our DFT code, a plane-wave PAW code, using PBEsol, a GGA functional, with spin. DFT starts from a learned potential's guess (PET-MAD or PET-OMat) where that lies near the starting structure, and from the starting structure too where the guess goes far. A few collinear magnetic orders are tried wherever a moment survives, and the relaxation keeps the starting symmetry unless such an order lowers it. All this is at 0 K, for perfectly ordered crystals, without zero-point energy, spin–orbit coupling, a Hubbard U or long-range dispersion forces.", "caveats": ["Holding 4f in the core can leave false steps in formation energy against La and Lu, which keep it in the valence. We haven't measured them in PBEsol. A frozen 4f shell overstates the lanthanides' contraction. In our r²SCAN tests against measured cells, insulators' volumes were typically 2% too large with Pr or Nd and 1 to 2% too small with Dy to Tm, against 0.5% too large with Y, La or Lu.", "Our PAW files hold the 4f electrons of Nd in the core, as those of a trivalent ion, so its 4f moments and levels are left out unless a method treats that shell by name."]}, "notes": ["Nd is calculated as trivalent, with its 4f electrons held in the core, so their moment and levels are left out. Its PAW file is pslibrary's, regenerated by Quantum ESPRESSO 7.5's atomic code with an added f projector that was set by agreement with VASP.", "Holding 4f in the core can leave false steps in formation energy against La and Lu, which keep it in the valence. We haven't measured them in PBEsol. A frozen 4f shell overstates the lanthanides' contraction. In our r²SCAN tests against measured cells, insulators' volumes were typically 2% too large with Pr or Nd and 1 to 2% too small with Dy to Tm, against 0.5% too large with Y, La or Lu."], "structure": {"cell": {"a": 6.378, "b": 6.963, "c": 8.11, "beta": 126.02}, "sites": [["Nd", "4e", 0.1832, 0.1571, 0.2825], ["P", "4e", 0.3094, 0.662, 0.1969], ["O", "4e", 0.115, 0.6669, 0.6176], ["O", "4e", 0.1896, 0.5036, 0.251], ["O", "4e", 0.3377, 0.6042, 0.0266], ["O", "4e", 0.4111, 0.2124, 0.1238]], "relaxed_in": "PBEsol", "starting_structure": "a measured one from the Crystallography Open Database", "before_relaxation": {"space_group": "P2_1/c", "cell": {"a": 6.405, "b": 6.95, "c": 8.123, "beta": 126.33}, "sites": [["Nd", "4e", 0.1823, 0.1581, 0.2818], ["P", "4e", 0.309, 0.6626, 0.1963], ["O", "4e", 0.1172, 0.6669, 0.6185], ["O", "4e", 0.1928, 0.5046, 0.2498], ["O", "4e", 0.3326, 0.604, 0.0253], ["O", "4e", 0.4122, 0.2153, 0.1249]]}}, "values": {"volume_Å3_per_atom": 12.14, "density_g_per_cm3": 5.45, "formation_energy_eV_per_atom": -3.061, "band_gap_eV": 5.75, "least_direct_gap_eV": 5.82, "magnetic_order_without_4f_moments": "none"}, "measured": ["Measured at an unlisted temperature: a = 6.405 Å, b = 6.950 Å, c = 8.123 Å and β = 126.33° (Ni et al., American Mineralogist 80, 21, 1995; COD 9001650). The relaxed volume is the same. In the measured cell, the relaxed fractional coordinates put every atom within 0.03 Å of its measured place."], "notes_on_the_results": {"notes": ["Relaxed NdPO₄: space group P2_1/c, 24 atoms in the primitive cell, 12.14 Å³ per atom, 5.45 g/cm³", "Neighbours: Nd has 9 O at 2.42 to 2.75 Å [1 more O at 3.21 Å]. P has 4 O (1 at 1.54, 2 at 1.55 and 1 at 1.56 Å). O1 has 1 P at 1.56 Å and 3 Nd (1 at 2.53, 1 at 2.63 and 1 at 2.75 Å). O2 has 1 P at 1.55 Å and 2 Nd at 2.43 and 2.47 Å. O3 has 1 P at 1.55 Å and 2 Nd at 2.43 and 2.51 Å. O4 has 1 P at 1.54 Å and 2 Nd at 2.42 and 2.47 Å.", "Formation energy: −3.061 eV per atom, from double hcp Nd (space group P6_3/mmc), black P (space group Cmce; measured enthalpies start from red P or else from white P, which lies higher) and O₂ molecules.", "Magnetism: no moments survive from a start with parallel spins. Nd's 4f moment is left out, since its 4f electrons are held in the core.", "Band gap (PBEsol): 5.75 eV, indirect, from the zone-boundary point k = (0.5, 0, 0) to Γ. The least direct gap is 5.82 eV, at Γ. Here k is in the reciprocal axes of the conventional cell."]}, "run_times": {"this_calculation": ["The learned potential PET-OMat, first guess at the structure, which DFT may not use (24 atoms): 10 s on 4 vCPUs (Intel Xeon).", "Our DFT code, PBEsol single point (24 atoms, 36 k-points, spin-polarised): 24 s on 4 vCPUs (AMD EPYC).", "Our DFT code, PBEsol single point (24 atoms, 144 k-points): 10 s on 16 vCPUs (Intel Xeon).", "Our DFT code, PBEsol relaxation (24 atoms, 36 k-points, 7 steps): 16 s on 16 vCPUs (AMD EPYC).", "Our DFT code, PBEsol single point with band energies (24 atoms, 36 k-points, bands at 98 k-points): 11 s on 16 vCPUs (AMD EPYC).", "Our DFT code, PBEsol single point with band energies (24 atoms, 36 k-points, bands at 10 k-points): 12 s on 4 vCPUs (AMD EPYC).", "Together these used 13 vCPU-minutes."]}}